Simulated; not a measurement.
{"material": "amorphous SiO₂/largely crystalline HfO₂ with an oxide layer of 75% Li and 25% V", "family": "dipole layers between amorphous silica and largely crystalline hafnia", "design": {"dopant": "V", "codopant": "Li", "share": 75}, "added_cations_1e14_per_cm2": {"Li": 5.44, "V": 1.81}, "method": "Learned potentials made this structure. NEP89 quenched the two films, and PET-MAD relaxed them, and then, with every mass set to 25 u, melted the middle of the stack at 5000 K, held it at 3200 K for 4.5 ps, cooled it to 1400 K in 9 ps and then to 100 K, and relaxed it. r²SCAN at 500 eV (PAW, Γ point, dipole correction) then relaxed it for up to 12 steps, towards 0.12 eV/Å. Atoms tagged 0 stayed where the potentials put them, and those tagged 2 moved as one body. The undoped stacks' and crystalline oxides' values were calculated beforehand in the DFT code, with the same PAW files. A threshold shift is the vacuum step of a blank, which is the same stack with a layer of HfO₂, less this stack's.", "check_against_measurements": "This method missed its check: for six elements, differences between mean shifts were 0.32 V off, where 0.25 was allowed and predicting no change gives 0.44. That supports a large change's direction, and not its size. The other quantities are unchecked. No measured shift was compared for Li. No measured shift was compared for V.", "limits": "There is no silicon channel, gate metal or fixed charge, and the layer was put at the interface by hand. The potentials have no explicit long-range electrostatics. PET-MAD's energies favour large dipoles more than r²SCAN's do, so it probably exaggerates differences between layers. The slab's free faces can set its gap. The melt's height is fixed by an assumed volume for each oxide, which the added thickness mostly repeats.", "note": "This is one small glass. Its step scatters from glass to glass by 0.6 to 1.2 V, depending on the layer, so only the mean of many is a prediction. A state's shares are as the DFT code divides it among the atoms, and another division would give other shares.", "zero_of_the_shifts": "The blank only adds HfO₂ to HfO₂, which should shift nothing, yet its vacuum step lies 0.26 ± 0.05 V from that of the stack with no layer, for an unknown cause. So the zero of these shifts is unsure by about that much, and those from the blank were mostly more negative than the measured ones.", "threshold_shift_of_all_cells_V": {"mean": -0.813, "standard_error": 0.087, "cells": 126, "mean_from_the_stack_with_no_layer": -0.547}, "r2SCAN": {"vacuum_step_hafnia_less_silica_eV": 1.178, "slab_gap_eV": 3.183, "highest_filled_state_shares": {"O": 0.95, "Si": 0.0, "Hf": 0.05, "Li": 0.0, "V": 0.0}, "lowest_empty_state_shares": {"O": 0.31, "Si": 0.01, "Hf": 0.04, "Li": 0.01, "V": 0.63}, "threshold_shift_V": -3.035, "largest_force_left_eV_per_angstrom": 0.062, "dopants": {"Li": {"effective_coordination_number": 3.21, "oxygen_bond_angstrom": 1.975, "share_of_its_oxygens_on_Si": 0.32, "share_of_its_oxygens_on_Hf": 0.68}, "V": {"effective_coordination_number": 3.87, "oxygen_bond_angstrom": 1.705, "share_of_its_oxygens_on_Si": 0.0, "share_of_its_oxygens_on_Hf": 0.75}}, "Si_O_Si_bridges": 46, "oxygens_on_one_Si": 4, "O_O_bonds": 0}, "structure_from_the_learned_potentials": {"cell_angstrom": [10.5, 10.5, 28.0], "elements": "O O Si O Si O O O O O Si Si O O O O O O O Si O O Si O O O O O Si O O O O Si O Si O Si O O Si O O O Si O O O Si O Si Si Si Si Si O O O O O O O O O Si Si Si Si O Si O Si Hf O O O Hf Hf O O O O O O Hf Hf O O O O O O O O O O O O O O O Hf Hf O O Hf Hf O O Hf Hf O O O Hf O O Hf Hf Hf O Hf O O O O O Hf O O Hf Hf O Hf O O O O Hf Hf O O Hf Hf O Li O Li V O Li O O O O Li Li Li O V", "tags": "0001001101111000001110110011010100000101011001001011111111001111100000001122122121212221211112212222221121111222212211221121211222112111121211121111111111111111", "positions_angstrom": [[3.497, 2.172, 6.246], [4.709, 10.22, 8.573], [0.591, 2.062, 8.608], [7.441, 2.585, 9.317], [2.102, 1.363, 6.256], [1.678, 7.81, 5.148], [0.585, 2.213, 10.211], [3.253, 3.96, 11.674], [9.574, 1.588, 8.264], [8.337, 0.482, 10.535], [6.959, 4.061, 9.728], [9.512, 5.2, 11.28], [5.704, 4.121, 10.745], [1.025, 2.388, 5.591], [9.637, 4.157, 6.339], [4.038, 8.484, 5.8], [7.383, 0.137, 8.215], [5.687, 0.768, 6.406], [5.115, 8.601, 13.605], [4.446, 4.947, 11.302], [10.431, 5.869, 10.038], [10.448, 8.305, 8.881], [4.514, 1.02, 9.538], [8.153, 4.781, 10.529], [1.365, 6.654, 7.529], [8.922, 6.267, 7.96], [8.372, 7.596, 10.176], [2.329, 7.876, 9.81], [2.509, 8.99, 5.906], [9.192, 9.133, 12.169], [2.26, 10.498, 5.381], [3.082, 1.177, 10.324], [4.19, 7.248, 8.177], [8.236, 1.189, 9.083], [9.948, 6.637, 5.613], [6.011, 10.142, 7.547], [7.526, 5.428, 5.919], [3.865, 7.325, 9.754], [5.747, 3.474, 6.321], [4.754, 6.088, 12.438], [4.978, 2.168, 6.861], [9.325, 6.436, 12.303], [10.186, 3.924, 11.94], [4.911, 2.234, 8.504], [9.001, 5.64, 6.468], [6.968, 7.556, 12.278], [5.216, 6.1, 6.281], [1.629, 1.094, 7.805], [0.212, 2.392, 11.802], [0.963, 3.523, 7.968], [5.375, 7.629, 12.361], [9.514, 7.026, 9.226], [3.808, 0.798, 11.798], [2.858, 3.18, 13.048], [8.472, 7.736, 11.809], [3.718, 5.738, 10.065], [4.773, 8.07, 10.856], [1.527, 2.308, 12.687], [6.573, 4.87, 8.374], [2.074, 9.091, 7.459], [7.404, 0.178, 13.235], [5.276, 0.762, 10.988], [9.725, 1.296, 12.438], [3.07, 10.128, 12.584], [8.579, 0.174, 12.134], [6.244, 4.941, 6.767], [4.938, 7.596, 6.809], [1.471, 7.997, 8.454], [6.199, 8.6, 7.081], [1.042, 6.544, 5.93], [1.518, 5.007, 5.646], [0.704, 3.779, 6.366], [6.468, 9.665, 14.746], [8.398, 2.969, 18.155], [6.378, 6.484, 21.036], [9.878, 3.961, 20.847], [4.545, 6.239, 17.327], [8.128, 5.369, 21.329], [8.124, 9.248, 22.782], [4.922, 6.208, 15.265], [6.378, 3.96, 20.845], [9.762, 5.554, 17.172], [2.878, 6.484, 21.038], [6.512, 7.036, 17.361], [4.627, 5.37, 21.328], [1.126, 0.121, 21.314], [8.131, 6.809, 22.849], [4.847, 0.502, 15.316], [9.877, 1.241, 21.028], [2.819, 4.126, 14.261], [2.873, 10.251, 17.004], [5.874, 3.879, 14.018], [1.938, 6.938, 14.065], [4.625, 9.249, 22.786], [4.628, 6.808, 22.852], [6.078, 1.991, 18.247], [6.375, 9.212, 20.833], [4.626, 3.995, 22.798], [9.878, 6.487, 21.027], [4.625, 1.553, 22.843], [9.878, 9.215, 20.831], [6.378, 7.959, 22.419], [2.983, 0.388, 14.663], [3.279, 2.161, 17.985], [2.878, 9.21, 20.832], [8.464, 6.963, 16.432], [9.789, 4.282, 18.632], [4.627, 4.954, 19.113], [7.861, 8.436, 15.158], [1.126, 5.369, 21.327], [9.878, 7.957, 22.414], [1.128, 3.995, 22.799], [1.127, 1.553, 22.845], [8.537, 8.072, 18.171], [2.878, 7.958, 22.42], [2.876, 1.236, 21.027], [4.609, 10.264, 19.14], [4.759, 0.832, 17.466], [9.877, 2.703, 22.427], [6.377, 2.702, 22.425], [1.15, 5.198, 19.267], [1.314, 1.18, 17.401], [8.126, 3.995, 22.801], [1.01, 8.104, 18.691], [2.876, 3.96, 20.844], [0.857, 3.008, 18.027], [1.897, 1.745, 15.496], [4.626, 0.12, 21.313], [1.122, 6.808, 22.849], [6.377, 1.236, 21.031], [6.621, 3.834, 18.678], [2.709, 3.942, 18.717], [8.127, 1.553, 22.847], [2.809, 8.94, 18.643], [1.304, 0.081, 19.198], [6.31, 9.868, 16.964], [4.51, 7.782, 18.69], [1.126, 9.248, 22.785], [9.924, 9.402, 18.704], [8.127, 0.123, 21.314], [5.864, 4.448, 16.888], [8.041, 5.218, 19.287], [6.543, 8.736, 18.597], [2.877, 2.702, 22.423], [2.914, 4.986, 17.088], [3.46, 5.815, 14.192], [1.654, 9.416, 14.683], [1.919, 8.635, 12.939], [6.148, 4.95, 15.185], [8.058, 10.288, 19.241], [1.63, 5.028, 9.319], [0.026, 7.644, 15.97], [2.794, 7.586, 16.725], [7.732, 5.59, 15.098], [10.068, 0.245, 17.236], [7.984, 1.189, 17.974], [0.915, 6.474, 17.797], [2.128, 3.726, 15.843], [3.898, 1.874, 13.061], [1.603, 7.834, 15.429]]}, "structure_after_r2SCAN": {"cell_angstrom": [10.5, 10.5, 28.0], "elements": "O O Si O Si O O O O O Si Si O O O O O O O Si O O Si O O O O O Si O O O O Si O Si O Si O O Si O O O Si O O O Si O Si Si Si Si Si O O O O O O O O O Si Si Si Si O Si O Si Hf O O O Hf Hf O O O O O O Hf Hf O O O O O O O O O O O O O O O Hf Hf O O Hf Hf O O Hf Hf O O O Hf O O Hf Hf Hf O Hf O O O O O Hf O O Hf Hf O Hf O O O O Hf Hf O O Hf Hf O Li O Li V O Li O O O O Li Li Li O V", "tags": "0001001101111000001110110011010100000101011001001011111111001111100000001122122121212221211112212222221121111222212211221121211222112111121211121111111111111111", "positions_angstrom": [[3.497, 2.172, 6.246], [4.709, 10.22, 8.573], [0.591, 2.062, 8.608], [7.444, 2.579, 9.282], [2.102, 1.363, 6.256], [1.678, 7.81, 5.148], [0.63, 2.206, 10.202], [3.244, 3.883, 11.649], [9.574, 1.588, 8.264], [8.384, 0.461, 10.505], [6.958, 4.039, 9.719], [9.504, 5.167, 11.289], [5.665, 4.04, 10.666], [1.025, 2.388, 5.591], [9.637, 4.157, 6.339], [4.038, 8.484, 5.8], [7.383, 0.137, 8.215], [5.687, 0.768, 6.406], [5.115, 8.448, 13.645], [4.439, 4.869, 11.272], [10.429, 5.839, 10.048], [10.448, 8.305, 8.881], [4.549, 1.02, 9.53], [8.142, 4.744, 10.544], [1.365, 6.654, 7.529], [8.922, 6.267, 7.96], [8.376, 7.545, 10.177], [2.333, 7.871, 9.806], [2.509, 8.99, 5.906], [9.299, 9.092, 12.075], [2.26, 10.498, 5.381], [3.136, 1.148, 10.332], [4.19, 7.248, 8.177], [8.236, 1.189, 9.083], [9.948, 6.637, 5.613], [6.011, 10.142, 7.547], [7.526, 5.428, 5.919], [3.852, 7.278, 9.756], [5.747, 3.474, 6.321], [4.855, 5.98, 12.375], [4.978, 2.168, 6.861], [9.317, 6.396, 12.313], [10.23, 3.899, 11.908], [4.911, 2.234, 8.504], [9.001, 5.64, 6.468], [6.982, 7.602, 12.242], [5.216, 6.1, 6.281], [1.629, 1.094, 7.805], [0.251, 2.363, 11.799], [0.963, 3.523, 7.968], [5.386, 7.543, 12.353], [9.533, 7.006, 9.234], [3.928, 0.756, 11.769], [2.901, 3.071, 13.05], [8.504, 7.715, 11.812], [3.676, 5.688, 10.057], [4.782, 7.993, 10.851], [1.566, 2.24, 12.659], [6.573, 4.87, 8.374], [2.074, 9.091, 7.459], [7.486, 0.048, 13.176], [5.375, 0.777, 10.93], [9.761, 1.266, 12.404], [3.285, 10.003, 12.482], [8.654, 0.118, 12.091], [6.244, 4.941, 6.767], [4.938, 7.596, 6.809], [1.471, 7.997, 8.454], [6.199, 8.6, 7.081], [1.042, 6.544, 5.93], [1.518, 5.007, 5.646], [0.704, 3.779, 6.366], [6.689, 9.379, 14.658], [8.765, 2.666, 17.867], [6.734, 6.106, 20.787], [10.234, 3.583, 20.597], [4.899, 5.895, 17.077], [8.484, 4.99, 21.079], [8.479, 8.87, 22.533], [5.302, 5.901, 15.03], [6.734, 3.581, 20.596], [10.119, 5.237, 16.893], [3.233, 6.105, 20.789], [6.874, 6.661, 17.158], [4.983, 4.991, 21.079], [1.482, -0.257, 21.065], [8.487, 6.431, 22.599], [5.196, 0.368, 15.171], [10.233, 0.862, 20.779], [2.871, 4.049, 14.235], [3.226, 9.944, 16.735], [6.136, 3.612, 13.699], [2.238, 6.856, 13.585], [4.981, 8.87, 22.537], [4.983, 6.43, 22.602], [6.477, 1.65, 18.073], [6.73, 8.834, 20.584], [4.982, 3.617, 22.548], [10.234, 6.108, 20.777], [4.981, 1.175, 22.594], [10.234, 8.837, 20.582], [6.734, 7.58, 22.17], [3.305, 0.081, 14.601], [3.612, 1.824, 17.814], [3.233, 8.831, 20.583], [8.804, 6.62, 16.146], [10.136, 3.984, 18.375], [4.998, 4.61, 18.851], [8.093, 8.095, 14.866], [1.482, 4.991, 21.078], [10.234, 7.578, 22.164], [1.484, 3.617, 22.55], [1.483, 1.174, 22.596], [8.896, 7.753, 17.853], [3.233, 7.58, 22.17], [3.232, 0.858, 20.778], [4.948, 9.915, 18.907], [5.12, 0.562, 17.295], [10.233, 2.324, 22.177], [6.733, 2.323, 22.176], [1.498, 4.857, 19.018], [1.639, 0.88, 17.194], [8.482, 3.616, 22.552], [1.366, 7.767, 18.329], [3.231, 3.581, 20.594], [1.218, 2.744, 17.683], [2.199, 1.478, 15.3], [4.981, -0.258, 21.064], [1.478, 6.43, 22.6], [6.733, 0.858, 20.781], [6.985, 3.512, 18.429], [3.073, 3.632, 18.49], [8.483, 1.175, 22.598], [3.144, 8.628, 18.4], [1.659, -0.269, 18.944], [6.608, 9.516, 16.753], [4.803, 7.451, 18.374], [1.482, 8.869, 22.536], [10.272, 9.06, 18.455], [8.483, -0.256, 21.064], [6.182, 4.056, 16.608], [8.394, 4.892, 19.028], [6.908, 8.377, 18.376], [3.233, 2.324, 22.174], [3.229, 4.724, 16.884], [3.657, 5.679, 14.165], [1.816, 9.227, 14.519], [2.043, 8.597, 12.705], [6.476, 4.603, 14.923], [8.396, 9.916, 18.98], [1.743, 4.872, 9.75], [0.273, 7.268, 15.552], [3.082, 7.269, 16.264], [8.07, 5.209, 14.831], [10.391, -0.038, 17.036], [8.395, 0.871, 17.733], [1.353, 6.092, 17.472], [2.125, 3.502, 15.783], [3.976, 1.809, 13.022], [1.85, 7.575, 15.057]]}, "run_times": ["melt and quench of 2 cells with the learned potential PET-MAD, 64 runs (160 atoms): 2,052 to 5,844 s each on 4 vCPUs (AMD EPYC, Intel Xeon).", "r²SCAN relaxation, 127 runs (160 atoms): 99 to 671 s each on 16 vCPUs (AMD EPYC, Intel Xeon).", "HSE06 single point, 4 runs (160 atoms): 463 to 882 s each on 16 vCPUs (AMD EPYC, Intel Xeon)."]}